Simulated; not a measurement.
{"property": "XPS core-level shifts at a defect", "host": "4H-SiC", "formula": "SiC", "space_group": "P6_3mc", "defect": "Ga on a site of Si next to vanadium (V, which isn't a vacancy) on a site of Si", "symbol": "Ga_Si–V_Si(0)", "charge": 0, "series": ["Core-level shifts of Ga in 4H-SiC", "Core-level shifts of V in 4H-SiC", "Core-level shifts of the host's atoms around a guest on a site of Si next to vanadium (V, which isn't a vacancy) on a site of Si in 4H-SiC"], "method": "Every value is calculated by DFT, and not measured, in the plane-wave PAW program VASP 6.6.1. The cell has 160 sites, on a lattice from r²SCAN in our DFT code, with one mean-value k-point, a cutoff of 410 eV, a finer grid for the density than usual and the PAW files C, Ga_d_GW, Si_GW and V_sv. The start is the lowest state of this charge in an earlier search of many sites, shapes and spins, in r²SCAN and HSE06. Its relaxation is in the meta-GGA r²SCAN, as a closed shell. That state's bonds, charges and core levels are used to choose at most three atoms, within 5.5 Å of the defect. On that structure, r²SCAN, the screened hybrid HSE06 and the GGA PBEsol give each one's binding energy as the difference of two total energies (ΔSCF), without and with a whole core hole. Its electron leaves the cell, the valence electrons relax, and the atoms and the other core electrons are held. The hole has no spin, and there is no spin–orbit coupling. Such an energy holds a constant of the PAW file, so only its shift is given, from a reference in the same supercell. Our own code aligns each cell with the perfect one by its far atoms' core levels, and takes out the potential of a charged defect's images, as Kumagai and Oba's point charges (Phys. Rev. B 89, 195205) in the crystal's calculated static permittivity. Bader charges are from critic2, with the smooth valence density summed in the whole density's basins, so they can differ from all-electron ones. The warm-ups start from neutral atoms' density, which in a charged cell draws a harmless warning from VASP's mixer (BRMIX).", "definitions": "A positive shift is to a higher binding energy. It's that between two peaks of one sample, with one Fermi level, in the limit of few defects. A defect that moves the Fermi level also moves all the peaks together, which isn't counted. A charged defect's own potential is counted, with no screening by free carriers or by a nearby defect of the other sign. The initial-state part is from the Kohn–Sham core level in the ground state, and the screening part is the rest, which is negative where the electrons screen the hole better than at the reference. The final state is the one that an SCF with a closed shell reached, and there are no satellites, widths or intensities. Few atoms lie beside a dilute defect, so a shift doesn't show that its peak could be seen. A small v is a vacancy.", "lab_check": "This method missed its lab check, whose mark was a mean miss of 25%. On 36 shifts of a host's atom with one or two known bonds changed, r²SCAN's mean miss was 0.63 eV, or 56% of the measured shifts' mean size (59% in HSE06 and 52% in PBEsol). Of the 34 that were measured at 0.3 eV or more, it gave 33 the right sign and 1 almost no shift, but it gave the smaller shift of Si–H in silicon the wrong sign. All are lines of O, C, Si, Ge or As, so no metal's line was checked, and none was measured at a lone defect in a bulk crystal. They are of the same bond at a surface, at an interface or in a film, where its strain, screening and charge differ. Our shift was too large in 13 of the 14 where our defect was charged (mostly O–H), and too small in 15 of the 22 where it was neutral. On 6 shifts between two forms of a guest, mostly in heavily doped or implanted samples, r²SCAN's mean miss was 2.55 eV (89%), with every sign right. Most of that miss is from two shifts in SiO₂ between forms of opposite charge, which it made about 2.5 times too large.", "known_error": "In our tests in r²SCAN, a cell about twice as large moved 35 shifts at 16 charged defects by a mean 0.02 eV (1.5% of their mean size) and at most 0.08, and 12 shifts at 6 neutral ones by a mean 0.04 eV (6%) and at most 0.15, at a deep defect in silicon. A cutoff of 600 eV with harder PAW files for the light elements moved 20 shifts by a mean 0.01 eV (0.7%). Like atoms' core levels in the perfect cells differ by up to 0.04 eV, and mostly by under 0.01, so a shift of under 0.1 eV means little. Searching 61 defects again, with three times the random moves, found a lower state at 7 of their 183 stable charges (4%).", "lines": [{"line": "Ga 2p", "atom": "Ga1", "which": "the defect's own Ga", "neighbours_in_r²SCAN": "4 C at 1.98 to 2.05 Å", "Bader_charge_in_r²SCAN_e": 1.25, "against": "the line of Ga_Si(-1) in the same crystal", "shift_eV": {"r²SCAN": 0.59, "HSE06": 0.61, "PBEsol": 0.58}, "agreement_between_methods": "The three methods agree on the sign. They span 0.03 eV, or 5% of their mean size.", "parts_in_r²SCAN_eV": {"initial_state": 0.64, "screening": -0.05}, "alignment_and_images_included_in_r²SCAN_eV": 0.34, "reference_sites_in_r²SCAN": [{"neighbours": "4 C at 2.00 to 2.01 Å", "Bader_charge_e": 1.25}]}, {"line": "V 2p", "atom": "V2", "which": "the defect's own V", "neighbours_in_r²SCAN": "4 C at 1.87 to 1.94 Å", "Bader_charge_in_r²SCAN_e": 1.65, "against": "the line of V_Si(+1) in the same crystal", "note": "With the hole in the reference the lowest empty level lies only 0.17 eV in PBEsol above the highest filled one, at this k-point. So some charge may have fallen towards that hole, or another final state may lie close by, and this shift is less sure.", "shift_eV": {"r²SCAN": -0.53, "HSE06": -0.52, "PBEsol": -0.51}, "agreement_between_methods": "The three methods agree on the sign. They span 0.02 eV, or 4% of their mean size.", "parts_in_r²SCAN_eV": {"initial_state": -0.5, "screening": -0.03}, "alignment_and_images_included_in_r²SCAN_eV": -0.35, "reference_sites_in_r²SCAN": [{"neighbours": "4 C at 1.91 to 1.92 Å", "Bader_charge_e": 1.64}]}, {"line": "C 1s", "atom": "C3", "which": "the C whose bonds the defect changes most, or one of several such, which is on or near a site of its own, 1.9 Å from the nearest part of the defect", "neighbours_in_r²SCAN": "1 V at 1.87 Å, 2 Si at 1.87 Å and 1 Ga at 2.05 Å", "Bader_charge_in_r²SCAN_e": -2.09, "against": "the line of C on the same kind of site in the perfect crystal", "shift_eV": {"r²SCAN": -0.25, "HSE06": -0.2, "PBEsol": -0.22}, "shift_from_the_mean_line_of_all_its_sites_eV": {"r²SCAN": -0.23, "HSE06": -0.17, "PBEsol": -0.19}, "agreement_between_methods": "The three methods agree on the sign. They span 0.05 eV, or 22% of their mean size.", "parts_in_r²SCAN_eV": {"initial_state": 0.12, "screening": -0.37}, "alignment_and_images_included_in_r²SCAN_eV": -0.01, "reference_sites_in_r²SCAN": [{"share": 0.5, "neighbours": "4 Si at 1.88 to 1.90 Å", "Bader_charge_e": -2.77, "shift_from_the_mean_eV": -0.03}, {"is_this_atom's": true, "share": 0.5, "neighbours": "4 Si at 1.89 Å", "Bader_charge_e": -2.77, "shift_from_the_mean_eV": 0.03}]}], "structure_in_r²SCAN": {"shape": "One Ga lies on a 4-fold site of Si, with 4 C at 1.98 to 2.05 Å. One V lies on a 4-fold site of Si, with 4 C at 1.87 to 1.94 Å. Those two atoms are 3.12 Å apart. The site of Si that holds Ga is of kind 2 of 2, which has 4 C at 1.89 to 1.90 Å in the perfect crystal. The site of Si that holds V is of kind 1 of 2, which has 4 C at 1.88 to 1.89 Å in the perfect crystal.", "largest_force_eV_per_Å": 0.02, "triplet_above_the_closed_shell_at_this_structure_and_k_point_eV": 1.65, "nearest_and_most_shifted_atoms": {"columns": "atom, x, y and z (Å from the defect's middle), Bader charge (e), and initial-state shift (eV; C 1s, Ga 2p, Si 2p and V 2p) from its own site in the perfect crystal, or for one of the defect's own atoms from its reference", "rows": ["Ga1 -0.781 0.449 1.274 +1.25 +0.64", "V2 0.781 -0.449 -1.274 +1.65 -0.50", "C3 0.900 -0.516 0.596 -2.09 +0.12", "C4 0.782 1.389 -1.875 -2.40 +0.24", "C5 -0.809 -1.371 -1.875 -2.40 +0.24", "C6 2.374 -1.371 -1.880 -2.40 +0.27", "C7 -0.752 2.320 0.615 -2.55 -0.46", "C8 -2.390 -0.510 0.615 -2.55 -0.45", "C9 -0.745 0.430 3.274 -2.53 -0.37", "Si10 -2.286 3.112 1.277 +2.77 -0.19", "Si11 -3.844 0.422 1.276 +2.77 -0.18", "Si12 0.783 1.337 -3.773 +2.76 +0.18", "Si13 -0.766 -1.346 -3.772 +2.76 +0.18", "Si14 2.332 -1.346 -3.776 +2.77 +0.16", "Si15 -2.337 -0.451 -1.225 +2.78 -0.03", "Si16 -0.777 2.248 -1.225 +2.78 -0.04", "C17 0.783 -0.451 -4.379 -2.77 +0.20"]}, "references": {"Ga_Si(-1)": "One Ga lies on a 4-fold site of Si, with 4 C at 2.00 to 2.01 Å. The site of Si that holds Ga is of kind 2 of 2, which has 4 C at 1.89 to 1.90 Å in the perfect crystal.", "V_Si(+1)": "One V lies on a 4-fold site of Si, with 4 C at 1.91 to 1.92 Å. The site of Si that holds V is of kind 2 of 2, which has 4 C at 1.89 to 1.90 Å in the perfect crystal."}, "primitive_cell_Å": ["3.0779 0.0000 0.0000", "-1.5390 2.6655 0.0000", "0.0000 0.0000 10.0772"], "supercell_matrix": [[0, 4, 0], [2, -1, -1], [-5, -2, 0]], "nearest_image_Å": 12.3}, "run_times": ["r²SCAN relaxation in VASP, with core levels and a triplet's single point, 3 runs (160 atoms): 367 to 594 s each on 16 vCPUs (AMD EPYC).", "r²SCAN relaxation of the perfect cell in VASP, with core levels (160 atoms): 178 s on 16 vCPUs (AMD EPYC).", "r²SCAN single point in VASP, and its Bader charges in critic2, 4 runs (160 atoms): 277 to 486 s each on 16 vCPUs (AMD EPYC, Intel Xeon).", "r²SCAN single points without a core hole and with each, in VASP, from a semilocal warm-up, 4 runs (160 atoms): 264 to 1,125 s each on 16 vCPUs (AMD EPYC, Intel Xeon).", "HSE06 single point without a core hole, in VASP, from a semilocal warm-up, 4 runs (160 atoms): 517 to 788 s each on 16 vCPUs (AMD EPYC, Intel Xeon).", "HSE06 single point with a core hole, in VASP, from a semilocal warm-up, 7 runs (160 atoms): 405 to 4,641 s each on 16 vCPUs (AMD EPYC, Intel Xeon).", "PBEsol single points without a core hole and with each, in VASP, from a semilocal warm-up, 4 runs (160 atoms): 139 to 582 s each on 16 vCPUs (AMD EPYC).", "PBEsol single point without a core hole, in VASP, from a semilocal warm-up (160 atoms): 79 s on 16 vCPUs (AMD EPYC)."]}